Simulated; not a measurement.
{"material": "amorphous SiO₂/largely crystalline HfO₂ with an oxide layer of 75% Ti and 25% C", "family": "dipole layers between amorphous silica and largely crystalline hafnia", "design": {"dopant": "Ti", "codopant": "C", "share": 25}, "added_cations_1e14_per_cm2": {"C": 1.81, "Ti": 5.44}, "method": "Learned potentials made this structure. NEP89 quenched the two films, and PET-MAD relaxed them, and then, with every mass set to 25 u, melted the middle of the stack at 5000 K, held it at 3200 K for 4.5 ps, cooled it to 1400 K in 9 ps and then to 100 K, and relaxed it. r²SCAN at 500 eV (PAW, Γ point, dipole correction) then relaxed it for up to 12 steps, towards 0.12 eV/Å. Atoms tagged 0 stayed where the potentials put them, and those tagged 2 moved as one body. The undoped stacks' and crystalline oxides' values were calculated beforehand in the DFT code, with the same PAW files. A threshold shift is the vacuum step of a blank, which is the same stack with a layer of HfO₂, less this stack's. In trials with C alone, no chain of bonds joined the silica to the hafnia in 12 of 16 cells. The shift of such a cell is that of two separate faces with the oxide between them, and not of a bonded gate stack. About half of the carbon was free CO₂.", "check_against_measurements": "This method missed its check: for six elements, differences between mean shifts were 0.32 V off, where 0.25 was allowed and predicting no change gives 0.44. That supports a large change's direction, and not its size. The other quantities are unchecked. No measured shift was compared for C. Measured with Ti alone, in other stacks: about +0.25 V for 1 nm of its oxide (Maeng et al., Applied Physics Letters 96, 082905, 2010).", "limits": "There is no silicon channel, gate metal or fixed charge, and the layer was put at the interface by hand. The potentials have no explicit long-range electrostatics. PET-MAD's energies favour large dipoles more than r²SCAN's do, so it probably exaggerates differences between layers. The slab's free faces can set its gap. The melt's height is fixed by an assumed volume for each oxide, which the added thickness mostly repeats.", "note": "This is one small glass. Its step scatters from glass to glass by 0.6 to 1.2 V, depending on the layer, so only the mean of many is a prediction. A state's shares are as the DFT code divides it among the atoms, and another division would give other shares.", "zero_of_the_shifts": "The blank only adds HfO₂ to HfO₂, which should shift nothing, yet its vacuum step lies 0.26 ± 0.05 V from that of the stack with no layer, for an unknown cause. So the zero of these shifts is unsure by about that much, and those from the blank were mostly more negative than the measured ones. This layer's mean shift is negative from the blank and positive from the stack with no layer, so the calculation doesn't show which way it moves a threshold.", "threshold_shift_of_all_cells_V": {"mean": -0.143, "standard_error": 0.059, "cells": 124, "mean_from_the_stack_with_no_layer": 0.131}, "r2SCAN": {"vacuum_step_hafnia_less_silica_eV": -0.73, "slab_gap_eV": 2.966, "highest_filled_state_shares": {"O": 0.95, "Si": 0.0, "Hf": 0.05, "Ti": 0.0, "C": 0.0}, "lowest_empty_state_shares": {"O": 0.21, "Si": 0.0, "Hf": 0.02, "Ti": 0.76, "C": 0.0}, "threshold_shift_V": -0.536, "largest_force_left_eV_per_angstrom": 0.094, "dopants": {"C": {"effective_coordination_number": 2.91, "oxygen_bond_angstrom": 1.273, "share_of_its_oxygens_on_Si": 0.17, "share_of_its_oxygens_on_Hf": 0.67}, "Ti": {"effective_coordination_number": 4.15, "oxygen_bond_angstrom": 1.853, "share_of_its_oxygens_on_Si": 0.26, "share_of_its_oxygens_on_Hf": 0.65}}, "Si_O_Si_bridges": 43, "oxygens_on_one_Si": 10, "O_O_bonds": 0}, "structure_from_the_learned_potentials": {"cell_angstrom": [10.5, 10.5, 29.0], "elements": "O O Si O O O O O O Si Si O Si Si Si O O O Si O O O Si O O O Si Si O O Si O O O Si O Si O O Si O O O O O Si O Si O Si Si O O Si Si Si O O O O O Si O O O O Si Si O O O O Hf O O Hf Hf O O Hf O O O Hf O O O O O O O O O Hf O O O Hf Hf O O Hf O Hf O O Hf O Hf O Hf O O O Hf O Hf Hf O O O O O Hf Hf O Hf Hf Hf Hf O O O O O O Hf O O O O Hf O O Ti O O O O O Ti Ti O O O O O O Ti C O O C O O O Ti Ti", "tags": "011110111000001011111011111000010110111000100010011000110110111011010101211221211111222112112222112221111222212121111222221121121111112211222222111111111111111111111111", "positions_angstrom": [[4.499, 5.243, 7.913], [2.524, 3.227, 12.293], [1.277, 3.404, 11.261], [2.944, 8.519, 11.944], [1.192, 7.409, 10.479], [5.368, 9.921, 7.743], [4.019, 2.03, 14.147], [9.12, 0.562, 10.127], [7.238, 9.287, 11.001], [0.792, 3.009, 8.564], [7.914, 2.068, 6.29], [8.447, 5.785, 8.423], [2.76, 0.124, 5.549], [0.438, 2.083, 5.779], [8.058, 6.984, 9.408], [2.792, 8.955, 5.136], [10.159, 6.516, 12.81], [8.722, 8.488, 9.178], [6.709, 9.73, 12.471], [4.6, 4.603, 13.385], [9.749, 9.131, 11.699], [0.823, 3.657, 5.394], [2.758, 8.009, 10.423], [5.927, 1.138, 9.756], [6.408, 7.033, 9.253], [7.75, 2.646, 10.863], [10.241, 1.17, 14.903], [3.788, 9.513, 7.937], [1.086, 4.467, 7.845], [6.609, 2.054, 5.284], [2.963, 7.455, 5.967], [5.607, 4.953, 10.402], [4.731, 3.863, 5.659], [5.193, 2.813, 11.797], [5.059, 6.032, 9.321], [4.02, 1.155, 5.131], [0.098, 6.408, 11.24], [1.404, 7.972, 16.313], [2.093, 10.001, 20.261], [8.201, 5.135, 6.966], [9.337, 1.757, 5.536], [6.716, 5.608, 6.397], [10.428, 2.522, 11.595], [8.079, 3.522, 6.994], [2.84, 0.066, 7.168], [6.01, 0.874, 8.159], [1.813, 2.845, 9.803], [5.057, 2.26, 5.817], [9.622, 5.495, 6.196], [9.264, 2.157, 10.494], [6.36, 1.848, 11.154], [3.342, 8.028, 7.444], [1.396, 0.926, 5.089], [5.08, 5.308, 6.384], [9.504, 9.563, 13.258], [4.009, 3.095, 12.955], [7.493, 1.018, 7.48], [7.887, 9.342, 13.524], [0.227, 4.905, 15.23], [1.676, 6.366, 5.984], [3.79, 6.809, 9.992], [3.806, 8.713, 13.288], [9.78, 2.958, 9.188], [4.261, 6.503, 5.586], [3.204, 9.311, 9.489], [8.986, 6.495, 10.702], [0.707, 5.04, 6.333], [8.757, 9.517, 10.45], [0.707, 1.94, 7.361], [9.939, 0.629, 13.404], [5.08, 1.998, 7.43], [6.63, 0.837, 12.369], [9.04, 4.646, 22.372], [2.265, 1.867, 19.339], [3.173, 9.771, 14.325], [3.789, 2.06, 23.477], [7.289, 2.061, 23.479], [8.919, 10.361, 20.131], [5.538, 6.009, 23.852], [7.068, 0.932, 19.798], [9.794, 5.954, 17.778], [6.958, 2.483, 14.893], [0.069, 9.935, 18.123], [7.915, 6.654, 16.965], [0.285, 8.783, 22.096], [9.041, 3.204, 23.901], [3.788, 8.782, 22.093], [2.964, 2.191, 16.686], [6.122, 2.529, 16.885], [3.792, 6.061, 21.894], [4.074, 10.226, 17.732], [10.246, 8.788, 14.428], [7.283, 8.781, 22.094], [9.033, 9.895, 22.379], [7.286, 6.062, 21.894], [9.034, 0.761, 23.852], [5.446, 4.94, 20.261], [0.316, 6.111, 19.778], [5.536, 9.899, 22.382], [7.293, 3.532, 22.086], [2.038, 3.202, 23.895], [0.436, 0.68, 19.679], [8.094, 6.348, 15.012], [5.503, 8.687, 18.007], [4.437, 7.599, 19.132], [0.289, 6.063, 21.892], [5.541, 4.649, 22.37], [5.537, 0.764, 23.858], [0.285, 7.306, 23.482], [7.652, 2.741, 19.207], [3.787, 7.307, 23.482], [7.372, 4.93, 17.906], [9.033, 8.45, 23.906], [7.334, 7.956, 18.539], [9.246, 3.861, 18.353], [10.124, 2.15, 18.776], [1.272, 6.033, 16.738], [0.287, 2.059, 23.476], [2.036, 6.007, 23.848], [3.791, 3.531, 22.084], [2.037, 0.76, 23.849], [0.285, 0.812, 21.893], [8.92, 0.736, 15.769], [4.666, 5.971, 15.201], [7.283, 7.306, 23.483], [9.838, 7.845, 19.772], [5.924, 3.778, 18.766], [2.036, 9.894, 22.377], [3.725, 0.657, 15.592], [3.66, 5.9, 19.742], [5.742, 7.206, 16.533], [7.157, 0.058, 17.931], [1.979, 4.896, 20.344], [3.033, 5.468, 16.024], [3.794, 0.812, 21.895], [2.036, 8.45, 23.905], [3.766, 0.466, 19.645], [5.567, 9.98, 20.127], [7.284, 0.812, 21.896], [0.289, 3.532, 22.082], [5.534, 8.453, 23.911], [2.04, 4.646, 22.37], [9.037, 6.009, 23.85], [5.539, 3.206, 23.897], [7.126, 0.868, 16.216], [0.978, 4.142, 17.769], [9.109, 8.377, 16.858], [5.285, 9.18, 12.842], [3.962, 7.304, 14.034], [1.932, 6.585, 18.578], [8.355, 6.183, 13.249], [6.117, 4.961, 12.163], [0.072, 2.783, 14.696], [5.24, 1.972, 19.522], [3.937, 4.336, 18.341], [7.788, 4.518, 12.806], [9.404, 4.732, 20.146], [6.588, 6.618, 12.593], [9.004, 8.954, 18.722], [10.154, 3.803, 15.415], [5.708, 0.03, 15.594], [5.946, 4.356, 15.638], [6.341, 3.175, 15.736], [0.984, 0.439, 15.639], [0.808, 4.943, 11.082], [9.203, 3.612, 16.228], [0.202, 9.218, 16.192], [2.48, 3.177, 18.045]]}, "structure_after_r2SCAN": {"cell_angstrom": [10.5, 10.5, 29.0], "elements": "O O Si O O O O O O Si Si O Si Si Si O O O Si O O O Si O O O Si Si O O Si O O O Si O Si O O Si O O O O O Si O Si O Si Si O O Si Si Si O O O O O Si O O O O Si Si O O O O Hf O O Hf Hf O O Hf O O O Hf O O O O O O O O O Hf O O O Hf Hf O O Hf O Hf O O Hf O Hf O Hf O O O Hf O Hf Hf O O O O O Hf Hf O Hf Hf Hf Hf O O O O O O Hf O O O O Hf O O Ti O O O O O Ti Ti O O O O O O Ti C O O C O O O Ti Ti", "tags": "011110111000001011111011111000010110111000100010011000110110111011010101211221211111222112112222112221111222212121111222221121121111112211222222111111111111111111111111", "positions_angstrom": [[4.499, 5.243, 7.913], [2.585, 3.187, 12.25], [1.327, 3.352, 11.232], [2.877, 8.456, 11.935], [1.205, 7.347, 10.393], [5.368, 9.921, 7.743], [4.093, 2.038, 14.151], [9.211, 0.52, 10.052], [7.282, 9.275, 10.879], [0.792, 3.009, 8.564], [7.914, 2.068, 6.29], [8.447, 5.785, 8.423], [2.76, 0.124, 5.549], [0.438, 2.083, 5.779], [8.068, 6.982, 9.393], [2.792, 8.955, 5.136], [10.23, 6.444, 12.751], [8.764, 8.449, 9.087], [6.728, 9.623, 12.366], [4.648, 4.574, 13.32], [9.785, 9.025, 11.582], [0.823, 3.657, 5.394], [2.758, 7.977, 10.397], [5.934, 1.109, 9.757], [6.416, 7.026, 9.255], [7.803, 2.544, 10.871], [10.245, 1.029, 14.752], [3.788, 9.513, 7.937], [1.086, 4.467, 7.845], [6.609, 2.054, 5.284], [2.963, 7.455, 5.967], [5.63, 4.903, 10.352], [4.731, 3.863, 5.659], [5.254, 2.753, 11.793], [5.076, 6.018, 9.314], [4.02, 1.155, 5.131], [0.131, 6.352, 11.179], [1.522, 7.817, 16.149], [2.264, 9.759, 20.11], [8.201, 5.135, 6.966], [9.337, 1.757, 5.536], [6.716, 5.608, 6.397], [10.496, 2.448, 11.57], [8.079, 3.522, 6.994], [2.84, 0.066, 7.168], [6.01, 0.874, 8.159], [1.845, 2.8, 9.766], [5.057, 2.26, 5.817], [9.622, 5.495, 6.196], [9.319, 2.099, 10.481], [6.406, 1.771, 11.164], [3.342, 8.028, 7.444], [1.396, 0.926, 5.089], [5.08, 5.308, 6.384], [9.511, 9.41, 13.145], [4.061, 3.061, 12.929], [7.493, 1.018, 7.48], [7.898, 9.127, 13.388], [0.473, 4.702, 15.122], [1.676, 6.366, 5.984], [3.822, 6.797, 9.995], [3.832, 8.665, 13.216], [9.789, 2.962, 9.196], [4.261, 6.503, 5.586], [3.207, 9.297, 9.488], [8.997, 6.48, 10.685], [0.707, 5.04, 6.333], [8.813, 9.483, 10.35], [0.707, 1.94, 7.361], [9.875, 0.49, 13.27], [5.08, 1.998, 7.43], [6.665, 0.736, 12.361], [9.209, 4.374, 22.225], [2.419, 1.668, 19.346], [3.273, 9.768, 14.249], [3.957, 1.787, 23.33], [7.457, 1.788, 23.332], [9.078, 10.122, 19.976], [5.706, 5.736, 23.705], [7.219, 0.692, 19.652], [9.908, 5.784, 17.671], [7.087, 2.423, 14.826], [0.241, 9.725, 17.99], [8.035, 6.462, 16.89], [0.453, 8.51, 21.949], [9.21, 2.932, 23.754], [3.957, 8.51, 21.946], [2.934, 1.993, 16.693], [5.989, 2.36, 16.699], [3.961, 5.788, 21.746], [4.249, 10.076, 17.6], [10.277, 8.655, 14.304], [7.451, 8.508, 21.947], [9.202, 9.622, 22.232], [7.455, 5.79, 21.746], [9.203, 0.488, 23.704], [5.606, 4.695, 20.114], [0.476, 5.828, 19.638], [5.705, 9.626, 22.235], [7.462, 3.26, 21.938], [2.206, 2.929, 23.748], [0.606, 0.456, 19.553], [8.236, 6.157, 14.93], [5.677, 8.517, 17.945], [4.59, 7.368, 18.99], [0.458, 5.79, 21.745], [5.71, 4.376, 22.223], [5.706, 0.491, 23.711], [0.454, 7.033, 23.335], [7.794, 2.442, 18.899], [3.956, 7.034, 23.335], [7.491, 4.708, 17.771], [9.201, 8.178, 23.759], [7.51, 7.771, 18.468], [9.385, 3.632, 18.206], [10.334, 1.945, 18.651], [1.421, 5.904, 16.64], [0.456, 1.786, 23.328], [2.205, 5.734, 23.701], [3.96, 3.258, 21.936], [2.205, 0.487, 23.702], [0.453, 0.539, 21.745], [8.945, 0.633, 15.662], [4.789, 5.924, 15.102], [7.452, 7.034, 23.336], [10.063, 7.605, 19.675], [6.044, 3.534, 18.616], [2.205, 9.621, 22.23], [3.864, 0.59, 15.549], [3.828, 5.67, 19.613], [5.933, 7.086, 16.425], [7.184, -0.141, 17.772], [2.157, 4.617, 20.181], [3.202, 5.386, 15.965], [3.963, 0.539, 21.747], [2.205, 8.177, 23.757], [3.917, 0.27, 19.537], [5.72, 9.731, 19.976], [7.453, 0.54, 21.748], [0.458, 3.259, 21.934], [5.702, 8.181, 23.764], [2.209, 4.373, 22.223], [9.206, 5.736, 23.703], [5.708, 2.934, 23.75], [7.168, 0.759, 16.109], [1.067, 4.039, 17.746], [9.238, 8.189, 16.741], [5.279, 9.071, 12.619], [4.029, 7.29, 14.009], [2.083, 6.41, 18.481], [8.421, 6.115, 13.172], [6.167, 4.901, 12.105], [0.132, 2.622, 14.493], [5.416, 1.757, 19.469], [4.059, 4.107, 18.218], [7.853, 4.46, 12.682], [9.539, 4.463, 20.011], [6.613, 6.545, 12.597], [9.218, 8.694, 18.625], [10.325, 3.638, 15.271], [5.827, -0.068, 15.359], [6.009, 4.262, 15.544], [6.366, 3.068, 15.616], [0.978, 0.294, 15.485], [0.834, 4.882, 11.025], [9.385, 3.47, 16.103], [0.3, 9.056, 16.06], [2.53, 3.005, 18.066]]}, "run_times": ["melt and quench of 2 cells with the learned potential PET-MAD, 64 runs (168 atoms): 2,254 to 6,858 s each on 4 vCPUs (AMD EPYC, Intel Xeon).", "r²SCAN relaxation, 124 runs (168 atoms): 97 to 1,110 s each on 16 vCPUs (AMD EPYC, Intel Xeon).", "HSE06 single point, 4 runs (168 atoms): 434 to 783 s each on 16 vCPUs (AMD EPYC, Intel Xeon)."]}